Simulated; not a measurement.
{"formula": "ZnGeAsP", "space_group": "Cc", "property": "point defect", "of": {"defect": "Al on Ge's site"}, "method": {"name": "HSE06 supercell at one k-point, with the atoms held where r²SCAN left them after a search in PBEsol, and corrected for its size", "program": "VASP 6.6.1, with our DFT code for the band gap and the permittivities, and pydefect 0.10.1 for the correction"}, "notes": ["Charges from +1 to −1 were calculated, in a supercell of 48 atoms whose images lie 10.3 Å apart. There, at one mean-value k-point, away from Γ, VASP relaxed eight defect structures with PBEsol, and then, with r²SCAN, the best at each charge that the defect held. A relaxation stops, often at its first step in the second functional, once it is predicted to gain under 4 meV more in the first or 8 meV in the second, and that gain is counted. One that runs out of steps may have up to 50 meV left. The size correction (after Kumagai and Oba) uses a static permittivity of 13.3 to 13.7 by axis.", "Only the nearest neighbours are listed, so longer bonds may be left out.", "A shallow level's depth isn't the hybrid's own, since the model takes its mass and permittivity from the study in r²SCAN.", "The remaining notes are on the crystal's structure and ground state.", "The gap in r²SCAN is typically 20 to 30% too narrow, by our tests."], "caution": "Some of these results are doubtful; see the notes after them.", "values": {"host_band_gap_eV": 1.61, "stable_charges": [0, -1], "transition_levels": [{"charges": "0/-1", "above_valence_band_eV": 0.03, "below_conduction_band_eV": 1.58, "kind": "shallow acceptor"}]}, "structure": {"cell": {"a": 7.87, "b": 7.863, "c": 6.72, "beta": 125.5}, "sites": [["Zn", "4a", 0, 0.1345, 0], ["Ge", "4a", 0.0136, 0.3798, 0.5001], ["As", "4a", 0.1341, 0.1245, 0.7501], ["P", "4a", 0.1317, 0.3781, 0.2505]], "relaxed_in": "r²SCAN", "starting_structure": "a calculated one from the Open Quantum Materials Database"}, "ground_state": {"method": "r²SCAN", "program": "our DFT code", "energy_above_hull_meV_per_atom": 3, "magnetic_order": "none"}, "notes_on_the_results": {"notes": ["VASP then ran HSE06 on two of the defect's structures and on the perfect cell, with the atoms held. Those are the states that were stable in r²SCAN or might become so, and the hybrid hasn't tested any other charge. The valence-band top is the perfect cell's highest level, moved by r²SCAN's step from its k-point to the true top, and the gap of 1.6 eV is HSE06's by our DFT code.", "As the Fermi level rises through the gap, the defect's charge goes from 0 to −1. (0/−1) is shallow: no deeper state of its hole was found, and a hydrogen-like model with a calculated band mass of 0.34 free-electron masses binds it by roughly 0.025 eV. No positive state was found to be stable in the gap.", "Counting from the valence-band top, the study from r²SCAN's energies, in the same gap, has (0/−1) shallow, about 0.025 eV from the valence-band top by a hydrogen-like model.", "At a charge of −1, it has 2 P at 2.34 Å and 2 As at 2.42 Å, where Ge had 2 P at 2.34 Å and 2 As at 2.43 Å.", "In HSE06 some of the charge is in a band at a charge of 0, so that state is left out.", "These further numbers aren't settled. A state at a charge of 0 isn't counted, since some of the charge is in a band. If it is counted, then by HSE06's own states, at 0 and −1, (0/−1) lies 0.06 eV above the valence-band top. The energy of so spread a hole depends on the cell. At its one k-point, the perfect crystal's highest filled level lies 0.24 eV below the valence-band top, and the hole gains up to 0.13 eV by exchange with itself."], "on_the_method": {"known_error": "Only two deep acceptors' levels were checked, which were 0.06 and 0.13 eV deeper than measured."}}, "run_times": {"this_property": ["Our DFT code, r²SCAN single point (8 atoms, 60 k-points): 8 s on 4 vCPUs (AMD EPYC).", "Our DFT code, HSE06 single point with band energies (8 atoms, 100 k-points, bands at 3 k-points): 98 s on 16 vCPUs (AMD EPYC).", "Our DFT code, r²SCAN single point with band energies (8 atoms, 128 k-points, bands at 4 k-points): 13 s on 4 vCPUs (AMD EPYC).", "Our DFT code, r²SCAN DFPT Γ-point phonons, permittivity and Born charges with their ground state (8 atoms, 128 k-points, 432-point k-mesh for the density and further k-points of its own for the field's response): 1.7 min on 16 vCPUs (AMD EPYC).", "pydefect, finite-size charge corrections, 8 runs: 2 to 3 s each on 4 vCPUs (AMD EPYC), summing to 18 s.", "Its runs, timed or not, include those on the perfect crystal, and the semilocal search for the defect's structures."]}}